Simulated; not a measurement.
{"series": "Capture at the (+1/0) level of Fe_Ga in wurtzite GaN, alone and with a neighbouring defect", "what_changes": "the neighbour", "about": "These values are gathered from the members' own records, and the series may have further members that aren't given here. A pair of members is compared in the methods that have both. The methods disagree on it if two put it in opposite orders, each by more than any stated margin, and it's otherwise too close to tell if one is within that margin. Signs are counted likewise. A percentage is null where the mean size is within the margin. Agreement between methods doesn't show that they're right.", "quantities": [{"quantity": "the level above the valence band, in eV", "methods_and_checks": ["DFT, in supercells of 120 to 224 sites, with the screened hybrid HSE06, r²SCAN with 1/ε∞ of exact exchange (DD-r²SCAN), the middle-range hybrid HISS and plain r²SCAN. Each has its own band edges and its own curves, along the line between the two charges' minima. A small v is a vacancy. HSE06's levels passed their lab check, missing 55 measured ones, mostly in Si, Ge and GaN, by 0.13 eV on average (10% of the gap), while HISS's and r²SCAN's failed it. HSE06's differences within a host missed by 0.14 eV, nearly their own mean size, its only three in oxides were about 0.4 eV too shallow, and no gate oxide or silicon nitride was checked."], "members": [{"member": "Fe_Ga–v_Ga", "note": "Its own record has further notes.", "HSE06": 0.73, "DD-r²SCAN": 1.04, "HISS": 1.26}, {"member": "Fe_Ga–v_N", "HSE06": 1.54, "DD-r²SCAN": 1.86, "HISS": 1.64}, {"member": "Fe_Ga–Li_Ga", "note": "Its own record has further notes. It's outside the gap in r²SCAN.", "HISS": 0.47}, {"member": "Fe_Ga–Li_i", "note": "Its own record has further notes.", "HSE06": 1.95, "DD-r²SCAN": 2.28, "HISS": 1.99, "r²SCAN": 1.7}, {"member": "B_Ga–Fe_Ga", "note": "Its own record has further notes.", "HISS": 0.71, "r²SCAN": 0.06}, {"member": "Fe_Ga–N_i", "note": "Its own record has further notes.", "HSE06": 1.56, "DD-r²SCAN": 1.85, "HISS": 1.97, "r²SCAN": 0.96}, {"member": "Fe_Ga–O_N", "HISS": 1.93, "r²SCAN": 1.69}, {"member": "Fe_Ga–Si_Ga", "HSE06": 2.16, "HISS": 2.2, "r²SCAN": 1.93}, {"member": "Fe_Ga–P_N", "DD-r²SCAN": 1.08, "HISS": 1.06, "r²SCAN": 0.76}, {"member": "Fe_Ga–S_N", "HSE06": 1.86, "DD-r²SCAN": 2.18, "HISS": 1.92, "r²SCAN": 1.57}, {"member": "Ca_Ga–Fe_Ga", "note": "Its own record has further notes.", "HSE06": 0.09, "HISS": 0.37}, {"member": "Fe_Ga–Ge_Ga", "HSE06": 2.2, "DD-r²SCAN": 2.54, "HISS": 2.23, "r²SCAN": 1.97}, {"member": "As_N–Fe_Ga", "HSE06": 1.17, "DD-r²SCAN": 1.32, "HISS": 1.33, "r²SCAN": 0.95}, {"member": "Cd_Ga–Fe_Ga", "note": "Its own record has further notes.", "HSE06": 0.07, "HISS": 0.27, "r²SCAN": 0.02}, {"member": "Fe_Ga–In_Ga", "HSE06": 0.04, "DD-r²SCAN": 0.2, "HISS": 0.02, "r²SCAN": 0.07}, {"member": "Fe_Ga–Sn_Ga", "note": "Its own record has further notes.", "HSE06": 2.25, "DD-r²SCAN": 2.6, "HISS": 2.29, "r²SCAN": 2.01}]}, {"quantity": "the mean of the two charges' relaxation energies, in eV"}, {"quantity": "the classical barrier to capturing an electron, in eV, where the level is in the gap and the curves give one under 2.5", "methods_and_checks": ["DFT, in supercells of 120 to 224 sites, with the screened hybrid HSE06, r²SCAN with 1/ε∞ of exact exchange (DD-r²SCAN), the middle-range hybrid HISS and plain r²SCAN. Each has its own band edges and its own curves, along the line between the two charges' minima. A small v is a vacancy. These missed their lab check: half of 16 in HSE06 were 0.12 to 2.3 eV where the measured activation energy is under 0.09, so a high one doesn't show that the real capture is slow."], "members": [{"member": "Fe_Ga–v_Ga", "note": "Its own record has further notes. HSE06's is 1.6 to over 2.5, by whether the extension is straight or follows the carrier's eigenvalue, whose 1.6 is usually the nearer. In HSE06 Fe_Ga–v_Ga(0) changes its electronic state on the way to the conduction band, probably as its remaining hole hops to the carrier's atom."}, {"member": "Fe_Ga–v_N", "note": "HSE06's, DD-r²SCAN's, HISS's and r²SCAN's rest on an extended curve."}, {"member": "Fe_Ga–Li_Ga", "note": "Its own record has further notes. HSE06's is 2.0 to over 2.5, by where the extension begins. DD-r²SCAN's and HISS's rest on an extended curve. In HSE06 the range of the electron's barrier includes an extension from a point at which two orbitals seem to mix, which tends to be too high."}, {"member": "Fe_Ga–Li_i", "note": "Its own record has further notes. DD-r²SCAN's rests on an extended curve.", "r²SCAN": 0.01}, {"member": "B_Ga–Fe_Ga", "note": "Its own record has further notes. HSE06's is over 2.5."}, {"member": "Fe_Ga–N_i", "note": "Its own record has further notes. HISS's rests on an extended curve."}, {"member": "Fe_Ga–O_N", "r²SCAN": 0.01}, {"member": "Fe_Ga–Si_Ga", "r²SCAN": 0.0}, {"member": "Fe_Ga–P_N"}, {"member": "Fe_Ga–S_N", "note": "HSE06's, DD-r²SCAN's, HISS's and r²SCAN's rest on an extended curve.", "r²SCAN": 0.08}, {"member": "Ca_Ga–Fe_Ga", "note": "Its own record has further notes. HSE06's and DD-r²SCAN's rest on an extended curve. In HSE06 and DD-r²SCAN Ca_Ga–Fe_Ga(0) changes its electronic state on the way to the conduction band, probably as its remaining hole hops to the carrier's atom."}, {"member": "Fe_Ga–Ge_Ga", "r²SCAN": 0.0}, {"member": "As_N–Fe_Ga"}, {"member": "Cd_Ga–Fe_Ga", "note": "Its own record has further notes. HSE06's is over 2.5."}, {"member": "Fe_Ga–In_Ga"}, {"member": "Fe_Ga–Sn_Ga", "note": "Its own record has further notes.", "r²SCAN": 0.0}]}, {"quantity": "the classical barrier to capturing a hole, in eV, where the level is in the gap and the curves give one under 2.5", "methods_and_checks": ["DFT, in supercells of 120 to 224 sites, with the screened hybrid HSE06, r²SCAN with 1/ε∞ of exact exchange (DD-r²SCAN), the middle-range hybrid HISS and plain r²SCAN. Each has its own band edges and its own curves, along the line between the two charges' minima. A small v is a vacancy. These missed their lab check: half of 16 in HSE06 were 0.12 to 2.3 eV where the measured activation energy is under 0.09, so a high one doesn't show that the real capture is slow."], "members": [{"member": "Fe_Ga–v_Ga", "note": "Its own record has further notes. HSE06's rests on an extended curve.", "HSE06": 0.02, "DD-r²SCAN": 0.09, "r²SCAN": 0.01}, {"member": "Fe_Ga–v_N"}, {"member": "Fe_Ga–Li_Ga", "note": "Its own record has further notes. HSE06's and DD-r²SCAN's rest on an extended curve.", "HSE06": 0.09, "DD-r²SCAN": 0.02, "HISS": 0.04}, {"member": "Fe_Ga–Li_i", "note": "Its own record has further notes."}, {"member": "B_Ga–Fe_Ga", "note": "Its own record has further notes. HSE06's, DD-r²SCAN's, HISS's and r²SCAN's rest on an extended curve."}, {"member": "Fe_Ga–N_i", "note": "Its own record has further notes."}, {"member": "Fe_Ga–O_N"}, {"member": "Fe_Ga–Si_Ga"}, {"member": "Fe_Ga–P_N", "note": "DD-r²SCAN's rests on an extended curve.", "r²SCAN": 0.09}, {"member": "Fe_Ga–S_N"}, {"member": "Ca_Ga–Fe_Ga", "note": "Its own record has further notes. HSE06's and DD-r²SCAN's rest on an extended curve.", "DD-r²SCAN": 0.02, "HISS": 0.04}, {"member": "Fe_Ga–Ge_Ga"}, {"member": "As_N–Fe_Ga"}, {"member": "Cd_Ga–Fe_Ga", "note": "Its own record has further notes. DD-r²SCAN's rests on an extended curve.", "HSE06": 0.05, "DD-r²SCAN": 0.0, "HISS": 0.03, "r²SCAN": 0.05}, {"member": "Fe_Ga–In_Ga", "note": "HSE06's, DD-r²SCAN's and HISS's rest on an extended curve.", "HSE06": 0.07, "DD-r²SCAN": 0.01, "r²SCAN": 0.05}, {"member": "Fe_Ga–Sn_Ga", "note": "Its own record has further notes."}]}]}